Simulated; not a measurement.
{"formula": "Ga(IO3)3", "space_group": "P6_3", "property": "point defect", "of": {"defect": "Fe on Ga's site"}, "method": {"name": "r²SCAN supercell at one k-point, searched from several starting structures in PBEsol, corrected for its size, and set against HSE06's band edges", "program": "VASP 6.6.1, with our DFT code for the band edges and the permittivity, and pydefect 0.10.1 for the correction", "known_error": "Twenty-nine levels of Ti to Cu, nearly all in tetrahedral semiconductors, were 0.2 eV from measured ones on average, but both in gaps of over 3.5 eV were 0.8 too high; formation energies were 0.5 eV off for Schottky and Frenkel pairs, nearly all in halides, and a like calculation of neutral oxygen vacancies was 0.8 eV off."}, "notes": ["Charges from +3 to −3 were calculated, in a supercell of 78 atoms whose images lie 10.6 Å apart. There, at one mean-value k-point, away from Γ, VASP relaxed 39 defect structures with PBEsol, and then, with r²SCAN, the best at each charge that the defect held. A relaxation stops, often at its first step in the second functional, once it is predicted to gain under 4 meV more in the first or 8 meV in the second, and that gain is counted. One that runs out of steps may have up to 50 meV left. The size correction (after Kumagai and Oba) uses a static permittivity of 6.7 to 8.8 by axis.", "The band edges are HSE06's, by our DFT code, 4.9 eV apart. Aligned by the mean electrostatic potential, HSE06's valence-band top lies 0.66 eV below r²SCAN's, and its conduction-band bottom 0.31 eV above r²SCAN's, whose gap is 3.93 eV with the supercell's settings. These values leave out spin–orbit coupling, which narrows the ground state's gap by 0.06 eV. Unless it is said below, a deep level stays put while those edges move, so its depth changes by that edge's shift.", "Only the nearest neighbours are listed, so longer bonds may be left out.", "The remaining notes are on the crystal's structure and ground state.", "The gap in r²SCAN is typically 20 to 30% too narrow, by our tests."], "caution": "Some of these results are doubtful; see the notes after them.", "structure": {"cell": {"a": 9.128, "c": 5.308}, "sites": [["Ga", "2b", "1/3", "2/3", 0], ["I", "6c", 0.0226, 0.3364, 0.642], ["O", "6c", 0.0482, 0.2207, 0.8928], ["O", "6c", 0.127, 0.5498, 0.7894], ["O", "6c", 0.1915, 0.7128, 0.2283]], "relaxed_in": "r²SCAN", "starting_structure": "a measured one from the Crystallography Open Database"}, "values": {"stable_charges": null, "transition_levels": null, "formation_energy_with_fermi_level_at_valence_band_top_eV": null, "formation_energy_with_fermi_level_in_mid_gap_eV": null}, "ground_state": {"method": "r²SCAN", "program": "our DFT code", "energy_above_hull_meV_per_atom": 0, "magnetic_order": "none"}, "notes_on_the_results": {"notes": ["The defect's levels aren't settled, since at a charge of −3 the whole cell rearranged. Started from the same rearrangement, the perfect supercell gains nothing that matters in PBEsol, so the rearrangement is the defect's own, and reaches too far for this cell.", "The study goes on without counting those runs of the defect, so none of the numbers below is settled. That leaves no calculated state at a charge of −3, though one there may be stable. It may lie far lower, so any formation energy below may be far too high, and any charge beyond those that were calculated is a guess. As the Fermi level rises through the gap, the defect's charge goes from +2 to +1, then 0, then −1, then −2. (+2/+1) lies 0.63 eV above the valence-band top and 4.28 eV below the conduction-band bottom. (+1/0) lies 0.97 eV above the valence-band top and 3.94 eV below the conduction-band bottom. (0/−1) lies 3.79 eV above the valence-band top and 1.12 eV below the conduction-band bottom. (−1/−2) lies 4.84 eV above the valence-band top and 0.07 eV below the conduction-band bottom.", "At a charge of −1, with four unpaired electrons and 93% of the atoms' spin on one Fe, it has 6 O at 2.03 to 2.11 Å, where Ga had 6 O at 1.97 Å. At a charge of −2, with three unpaired electrons and 91% of the atoms' spin on one Fe, it has 6 O at 1.86 to 2.06 Å, where Ga had 6 O at 1.97 Å, and one O atom has moved 1.2 Å off its site. At a charge of 0, with five unpaired electrons and 85% of the atoms' spin on one Fe, it has 6 O at 1.99 to 2.01 Å, where Ga had 6 O at 1.97 Å. At a charge of +1, with four unpaired electrons and 87% of the atoms' spin on one Fe, it has 6 O at 1.87 to 2.02 Å, where Ga had 6 O at 1.97 Å. At a charge of +2, with three unpaired electrons and 84% of the atoms' spin on one Fe, it has 6 O at 1.86 Å, where Ga had 6 O at 1.97 Å.", "Formation energy, not settled: 0.16 eV with the Fermi level in mid-gap (−1.43 eV at the valence-band top and −1.02 eV at the conduction-band bottom), with chemical potentials, counted from the elements at 0 K, of −4.27 eV for Fe and −5.22 eV for Ga, in equilibrium with solid Ga₂O₃ from the Materials Project and solid FeO₂ from our own calculations. By these energies the crystal can't form from I₂ and O₂ at 1000 K and 1 bar (−1.06 eV for I and −1.10 eV for O), so the growth that needs the least of those gases is taken, whether or not it is the best. Where the energy is below zero, the defect would form until it had moved the Fermi level.", "At a charge of −1 the defect can capture a hole from the valence-band top, which frees 3.79 eV. Its luminescence isn't settled, since its levels aren't, so these numbers are only for information. The atoms then move, by 2.8 amu^½ Å in mass-weighted distance, and give 0.60 eV to phonons, so the emission peaks at 3.19 eV. Of that relaxation, 0.26 eV is the correction for the cell's size, mostly for the ions' polarisation beyond it. The motion and its forces are only those within the cell. By the forces that set off that motion, the phonons' mean energy is 70 meV, and so the Huang–Rhys factor is 8.5. That makes the band 0.48 eV wide at half its height in the cold, and 0.51 eV at 300 K. The two states' parabolas cross 4.3 eV up, which is the classical barrier to capture without light. Any error in HSE06's gap passes into these energies.", "At a charge of −2 and −3 at least one starting structure didn't settle, or rearranged the whole cell, and is left out. Where Fe has a partly filled d or f shell, its levels are less sure, since r²SCAN misplaces such a shell. The spin isn't settled, since with one unpaired electron the charge of −2 lies only about 0.05 eV higher than with three. That near the conduction-band bottom, and at so high a charge, (−1/−2) may not lie in the gap at all, given the error of the correction for the cell's size.", "These further numbers aren't settled. A state at a charge of −3 isn't counted, since the whole cell rearranged. If it is counted, then by r²SCAN's own states, at +3, +2, +1, 0, −1, −2 and −3, (−1/−3) lies 0.81 eV below the conduction-band bottom."]}, "run_times": {"this_property": ["Our DFT code, r²SCAN single point (26 atoms, 45 k-points): 16 s on 4 vCPUs (AMD EPYC).", "Our DFT code, HSE06 single point with band energies (26 atoms, 16 k-points, bands at 2 k-points): 63 s on 16 vCPUs (AMD EPYC).", "Our DFT code, r²SCAN single point with band energies (26 atoms, 96 k-points, bands at 4 k-points): 23 s on 4 vCPUs (AMD EPYC).", "Our DFT code, r²SCAN DFPT Γ-point phonons, permittivity and Born charges with their ground state (26 atoms, 45 k-points, further k-points of its own for the field's response): 76 s on 16 vCPUs (AMD EPYC).", "pydefect, finite-size charge corrections, 43 runs: 2 to 4 s each on 4 vCPUs, summing to 1.7 min.", "Its runs, timed or not, include those on the perfect crystal, and any on an element, but not those behind its hull of competing phases."]}}